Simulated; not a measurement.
{"material": "amorphous C₅₂Si₂₄N₁₄O₁₀ at 2.413 g/cm³", "nominal_atomic_percent": {"C": 52.0, "N": 14.0, "O": 10.0, "Si": 24.0}, "how_its_cells_were_made": "Learned potentials (NEPs) cooled 6 melts of about 100 atoms (starting temperature 4300 to 4900 K) at 9.7 to 170 K/ps, at the stated density. Of several coolings of each, the amorphous one of lowest energy was annealed by the learned potential PET-MAD. The amorphous ones were 6 from NEP89. VASP, in r²SCAN+rVV10 without spin, then relaxed each glass's atoms at 0 K. Springs hindered gas molecules from forming while it was hot, and O from bonding to C or H. The density is an input. So fast a quench leaves far more dangling bonds than a real film has, and the composition may really crystallise or unmix.", "cell": "Number 3 of 6. One cell's values scatter about the glass's.", "atoms_in_the_cell": {"C": 52, "N": 14, "O": 10, "Si": 24}, "structure": {"method": "A learned potential's quench, last relaxed in r²SCAN+rVV10 by our DFT code.", "cubic_cell_side_angstrom": 10.442, "positions_angstrom": {"C": [[4.58, 2.61, 8.97], [7.76, 6.35, 1.08], [5.73, 8.39, 3.09], [9.78, 7.3, 6.81], [8.8, 4.26, 0.41], [9.35, 1.12, 5.11], [9.61, 3.37, 6.19], [9.0, 6.15, 9.38], [5.11, 7.14, 3.07], [2.16, 3.96, 2.94], [9.63, 1.72, 1.4], [4.28, 1.99, 2.55], [9.68, 2.08, 10.42], [3.4, 8.74, 3.06], [1.65, 0.65, 3.55], [3.67, 7.33, 3.18], [8.66, 8.29, 10.42], [4.84, 4.56, 3.18], [9.84, 1.51, 7.99], [4.81, 3.37, 2.19], [8.24, 4.95, 5.03], [8.49, 5.59, 0.12], [10.0, 0.26, 7.25], [9.25, 4.78, 6.03], [9.82, 9.57, 8.17], [4.81, 3.76, 0.84], [9.18, 2.71, 2.32], [3.31, 4.88, 3.11], [2.8, 10.34, 0.71], [9.42, 3.4, 9.94], [7.06, 5.65, 2.15], [9.55, 3.83, 8.59], [4.67, 9.39, 3.17], [9.01, 3.01, 3.77], [9.08, 9.62, 0.1], [9.58, 8.18, 8.06], [4.5, 2.72, 10.35], [10.11, 0.23, 5.88], [9.81, 1.17, 9.35], [9.76, 2.89, 7.54], [9.05, 7.55, 9.25], [8.61, 3.85, 1.71], [9.43, 5.25, 8.34], [9.53, 5.78, 7.04], [9.63, 10.2, 9.45], [9.42, 2.5, 5.04], [7.94, 7.73, 1.06], [5.59, 5.85, 2.5], [7.81, 4.59, 2.61], [8.21, 4.14, 3.89], [7.04, 5.69, 5.33], [2.85, 6.19, 3.0]], "N": [[0.84, 8.26, 4.48], [8.63, 7.79, 3.83], [7.53, 9.41, 5.7], [3.6, 10.21, 8.28], [6.97, 6.85, 5.87], [2.58, 6.66, 6.22], [0.27, 9.12, 2.15], [4.04, 0.8, 5.51], [6.0, 0.58, 7.34], [8.06, 10.17, 2.83], [1.95, 9.36, 6.28], [4.68, 8.61, 6.2], [5.32, 3.35, 6.2], [6.36, 1.2, 4.55]], "O": [[10.4, 6.21, 2.94], [1.76, 5.72, 8.69], [3.48, 6.21, 0.28], [6.36, 8.5, 8.27], [5.36, 0.32, 10.24], [5.8, 6.54, 10.0], [1.05, 5.85, 0.74], [2.75, 3.87, 7.04], [4.33, 5.4, 7.92], [2.0, 8.07, 9.66]], "Si": [[1.25, 7.76, 6.05], [5.52, 1.61, 6.0], [3.51, 9.9, 6.55], [5.36, 4.77, 5.08], [10.25, 7.81, 3.25], [1.29, 5.52, 2.35], [2.03, 6.49, 10.08], [4.24, 7.04, 5.52], [7.51, 8.53, 2.71], [7.8, 0.26, 4.47], [9.45, 10.33, 1.76], [4.79, 0.68, 3.86], [4.18, 1.07, 0.83], [4.94, 0.81, 8.71], [1.98, 9.78, 2.27], [3.09, 9.32, 9.71], [8.35, 7.89, 5.52], [2.72, 5.46, 7.42], [2.41, 2.18, 3.07], [6.2, 9.32, 6.81], [5.27, 7.93, 9.34], [4.35, 3.75, 7.59], [1.07, 9.97, 4.89], [4.93, 5.61, 0.65]]}}, "density": {"method": "It's an input.", "g_per_cm3": 2.41}, "pressure": {"method": "The static pressure at that density, in r²SCAN+rVV10 by our DFT code.", "known_error": "It was within 1.5 GPa of VASP's in 19 films. It depends on the quench, and isn't a prediction of a deposited film's stress.", "gpa": -2.6}, "thermal_conductivity": {"method": "Calculated by the harmonic theory of Allen and Feldman, in r²SCAN+rVV10 without spin, by our plane-wave PAW DFT code. That relaxed the cell's atoms again at its volume, to 0.003 eV/Å, and found its force constants by perturbation theory, at 500 eV and the k-point (¼, ¼, ¼). They were interpolated to 4×4×4 wavevectors. The long-ranged forces of the Born charges are left out in this cell, where the filled and empty levels at that k-point, which may be a defect's, lie within 0.5 eV, and the levels there are smeared by 0.05 eV. A mode's diffusivity sums its couplings to the others by the heat flux, and we gave that sum's delta function a Gaussian's standard deviation of 2.2 meV, which is four spacings of the lower half of the modes. The modes have Bose–Einstein statistics, and the structure is frozen at every temperature. Anharmonicity, the long free paths of sound waves, any electrons' heat and a film's interfaces are left out.", "known_error": "It failed its check, and can read far too low. For 17 films of silicon nitride, silicon and carbon at room temperature, it gave a median 0.7 of the measured value, and 0.4 to 1.0 for eight in ten. It told them apart no better than one constant does. Hydrogenated silicon came out at a third of the measured value, and a bulk diamond-like carbon at under a tenth. Three carbon films read 0.8 to 1.5 at room temperature, and 0.4 to 0.9 at 100 K.", "at_300_k_w_per_m_k": 1.28, "along_x_y_and_z_at_300_k_w_per_m_k": [0.57, 1.77, 1.49], "by_temperature_w_per_m_k": {"100 K": 0.423, "150 K": 0.706, "200 K": 0.941, "250 K": 1.13, "300 K": 1.28, "400 K": 1.48, "500 K": 1.61, "600 K": 1.7}}, "run_times": ["r²SCAN+rVV10 relaxation, perturbation theory and Allen–Feldman sums in our DFT code (100 atoms): 507 s on 16 vCPUs (AMD EPYC)."]}